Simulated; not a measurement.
{"formula": "NaSn2(PO4)3", "space_group": "R-3c", "property": "point defect", "of": {"defect": "interstitial H"}, "method": {"name": "DD-RSH-CAM supercell at one k-point, with the atoms held where r²SCAN left them after a search in PBEsol, and corrected for its size", "program": "VASP 6.6.1, with our DFT code for the band gap and the permittivities, and pydefect 0.10.1 for the correction", "known_error": "Hydrogen's levels were 0.13 eV from measured ones on average in eight semiconductors, though in wide gaps it came out deep where a shallow state is also seen."}, "notes": ["Charges from +1 to −1 were calculated, in a supercell of 108 atoms whose images lie 8.9 Å apart. There, at one mean-value k-point, away from Γ, VASP relaxed twelve defect structures with PBEsol, and then, with r²SCAN, the best at each charge that the defect held. A relaxation stops, often at its first step in the second functional, once it is predicted to gain under 4 meV more in the first or 8 meV in the second, and that gain is counted. One that runs out of steps may have up to 50 meV left. The size correction (after Kumagai and Oba) uses a static permittivity of 6.2 to 6.7 by axis.", "VASP then ran DD-RSH-CAM on three of the defect's structures and on the perfect cell, with the atoms held. Those are the states that were stable in r²SCAN or might become so, and the hybrid hasn't tested any other charge. The valence-band top is the perfect cell's highest level, moved by r²SCAN's step from its k-point to the true top, and the gap of 8.3 eV is DD-RSH-CAM's by our DFT code. These values leave out spin–orbit coupling, which hardly changes the ground state's gap. DD-RSH-CAM's share of exact exchange falls from 100% at short range to 38% at long range, which is the inverse of the crystal's electronic permittivity, and is half way between at 0.3 Å.", "The exact exchange is cut off at 7.0 Å, the radius of a sphere of the supercell's volume, but the nearest images lie only 8.9 Å apart. A bond's or an ion's electrons spread over an Å or two, so they partly exchange with their own copies, which lowers the valence band, and can put a level in DD-RSH-CAM too high in the gap by perhaps 0.2 eV.", "Only its likeliest places were calculated, so a lower one may have been missed.", "The remaining notes are on the crystal's structure and ground state.", "The gap in r²SCAN is typically 20 to 30% too narrow, by our tests."], "caution": "Some of these results are doubtful; see the notes after them.", "structure": {"cell": {"a": 8.673, "c": 22.231}, "sites": [["Na", "6b", 0, 0, 0], ["Sn", "12c", 0, 0, 0.1452], ["P", "18e", 0.2926, 0, 0.25], ["O", "36f", 0.0182, 0.2053, 0.1929], ["O", "36f", 0.0222, 0.1887, 0.9146]], "relaxed_in": "r²SCAN", "starting_structure": "a calculated one from the Materials Project"}, "values": {"stable_charges": null, "transition_levels": null}, "ground_state": {"method": "r²SCAN", "program": "our DFT code", "energy_above_hull_meV_per_atom": 0, "magnetic_order": "none"}, "notes_on_the_results": {"notes": ["Its levels in DD-RSH-CAM aren't settled, since the exact exchange reaches too far for a supercell of this shape.", "Counting from the valence-band top, the study from r²SCAN's energies, in HSE06's gap of 5.4 eV, has (+1/−1) at 3.95 eV. That puts (+1/−1) 1.41 eV below HSE06's conduction-band bottom.", "These further numbers aren't settled. By DD-RSH-CAM's own states, at +1, 0 and −1, (+1/−1) lies 2.39 eV below the conduction-band bottom.", "Another form of this crystal is 1 meV per atom lower, so this one may be unstable to a distortion that this supercell can't hold."]}, "run_times": {"this_property": ["Our DFT code, r²SCAN DFPT permittivity and Born charges with their ground state (36 atoms, 25 k-points, further k-points of its own for the field's response): 22 s on 16 vCPUs (AMD EPYC).", "Our DFT code, RPA@r²SCAN dielectric matrix at one q-point with its ground state (36 atoms, 1 k-point, 2,014 empty bands, 150 eV screening cutoff): 66 s on 16 vCPUs (AMD EPYC).", "Our DFT code, DD-RSH-CAM single point (36 atoms, 16 k-points): 63 s on 16 vCPUs (Intel Xeon).", "Our DFT code, r²SCAN single point (36 atoms, 25 k-points): 17 s on 4 vCPUs (Intel Xeon).", "Our DFT code, HSE06 single point (36 atoms, 16 k-points): 93 s on 16 vCPUs (Intel Xeon).", "Our DFT code, r²SCAN single point with band energies (36 atoms, 50 k-points, bands at 4 k-points): 30 s on 16 vCPUs (Intel Xeon).", "Our DFT code, r²SCAN DFPT Γ-point phonons, permittivity and Born charges with their ground state (36 atoms, 25 k-points, further k-points of its own for the field's response): 47 s on 16 vCPUs (AMD EPYC).", "pydefect, finite-size charge corrections, 15 runs: 2 to 4 s each on 4 vCPUs (AMD EPYC), summing to 36 s.", "Its runs, timed or not, include those on the perfect crystal, and the semilocal search for the defect's structures."]}}